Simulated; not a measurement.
{"formula": "SrAl2O4", "space_group": "P6_3", "property": "piezoelectric response", "method": {"name": "r²SCAN, from the Berry phases and stresses of strained cells, the Born charges and the vibrations at Γ, at 0 K", "program": "dft", "known_error": "In our tests of r²SCAN on three crystals like wurtzite, d₃₃ was 2 to 20% from the measured one, and a soft crystal's coefficients, or those whose electrons' and atoms' parts largely cancel, can be much further off."}, "notes": ["The coefficients are the independent ones of one domain, in Voigt's notation, with x along a and y in the plane of a and b. e is for a held strain, and d for a free crystal.", "The remaining notes are on the crystal's structure and ground state.", "A real form can lie above another if it is made at high pressure or temperature. DFT can also misrank two forms, as r²SCAN puts rutile above anatase, and hcp Co above bcc.", "The gap in r²SCAN is typically 20 to 30% too narrow, by our tests."], "caution": "The crystal's structure or ground state is in some doubt; see the notes after the results.", "values": {"largest_longitudinal_e_C_per_m2": 0.02, "largest_longitudinal_d_pC_per_N": 0.2, "largest_shear_d_pC_per_N": 2.1, "size_of_hydrostatic_d_pC_per_N": 0.0, "largest_longitudinal_g_mV_m_per_N": 1.9, "largest_thickness_coupling_k2_percent": 0.0, "largest_shear_thickness_coupling_k2_percent": 0.1, "largest_clamped_film_e31f_C_per_m2": 0.1, "largest_harvesting_figure_GPa": 0.1, "e_C_per_m2": {"e14": 0.1, "e15": -0.01, "e31": -0.01, "e33": 0.02}, "d_pC_per_N": null, "elastic_constants_GPa": {"C11": 164, "C12": 78.6, "C13": 46.8, "C33": 134, "C44": 46.8}}, "structure": {"cell": {"a": 8.903, "c": 8.402}, "sites": [["Sr", "2a", 0, 0, 0], ["Sr", "2b", "1/3", "2/3", 0.0166], ["Sr", "2b", "1/3", "2/3", 0.4787], ["Al", "6c", 0.016, 0.3392, 0.3125], ["Al", "6c", 0.02, 0.3364, 0.7049], ["O", "6c", 0.0937, 0.5515, 0.2401], ["O", "6c", 0.0945, 0.3676, 0.5083], ["O", "6c", 0.1112, 0.2309, 0.2207], ["O", "6c", 0.2083, 0.4183, 0.8214]], "relaxed_in": "r²SCAN", "starting_structure": "a calculated one from the Materials Project"}, "ground_state": {"method": "r²SCAN", "program": "dft", "energy_above_hull_meV_per_atom": 7, "magnetic_order": "none"}, "notes_on_the_results": {"notes": ["Strain coefficients, for a free crystal, as calculated but too unsure to count: d₁₄ = 2.1, d₁₅ = −0.2, d₃₁ = −0.1 and d₃₃ = 0.2 pC/N.", "The longitudinal e is largest in size along c, at +0.02 C/m². Of that, +0.01 comes from the electrons with the atoms held, and +0.01 from the atoms' shifts.", "A plate's most nearly longitudinal thickness vibration has a coupling k² of under 0.1%, however the plate is cut. A shear thickness vibration's k² is up to 0.1%, with the normal along any direction 46° from c.", "In a film that its substrate holds in the plane, the transverse coefficient e₃₁,f, which is the charge on its faces for a stretch in the plane, is up to 0.10 C/m² in size, with the film's normal along any direction 85° from c. The harvesting figure e₃₁,f²/ε is up to 0.1 GPa, with the normal along any direction 85° from c, where the film's relative permittivity is 10.1.", "The strain coefficients d are too unsure to count one by one, since together they would change by more than a quarter with C₁₁, C₂₂, … C₆₆ each 1 GPa stiffer and the vibrations stiffer by their likely error. Most of that change comes from the vibrations, the lowest of which is at 46 cm⁻¹. The largest longitudinal d is less sensitive, and is 0.2 pC/N in size, with the field along c. A plate's largest voltage coefficient g is less sensitive, and is 1.9 mV m/N in size, with the field along c. The largest shear coefficient is less sensitive, and is 2.1 pC/N in size, with the field along any direction normal to c. The hydrostatic coefficient, which is the polarisation that an equal pressure on all sides gives, is less sensitive, and is 0.0 pC/N in size. For a field along the polar axis, in whichever sense gives the larger result, the least of the three principal strain coefficients is −0.1 pC/N. That is no further from zero than its error of 0.8 pC/N, so its sign isn't settled.", "The remaining notes are on the crystal's structure and ground state.", "The crystal lies 7 meV per atom above another structure of this formula, a measured one (COD 2002284) in space group P2_1."]}, "run_times": {"this_property": ["r²SCAN DFPT Γ-point phonons, permittivity and Born charges with their ground state (42 atoms, 3×3×3 k-mesh): 11 min on 16 vCPUs (AMD EPYC).", "r²SCAN single point with Berry-phase polarisation, 3 runs (42 atoms, 3×3×3 k-mesh): 3.0 to 3.3 min each on 4 vCPUs (AMD EPYC), summing to 9.6 min.", "r²SCAN single point with Berry-phase polarisation, 2 runs (42 atoms, 3×3×3 k-mesh): 44 to 49 s each on 16 vCPUs (AMD EPYC).", "Together these used 4.0 vCPU-hours."]}}